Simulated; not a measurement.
{"formula": "Rb4TlCu3F12", "space_group": "Im-3m", "property": "relaxed structure and formation energy", "method": {"name": "r²SCAN+U (U = 3 eV on Cu)", "program": "dft", "known_error": "On oxides, oxysalts and halides of mono- and divalent Cu in our tests, each left out of the fit of its elements' energies, it missed measured formation enthalpies by 0.02 eV per atom on average. Its competing phases and elements may have used any of our builds. Put on one zero, their energies agreed within 0.13 meV per atom in nine of ten, but about one magnetic run in fifty ended in another state."}, "notes": ["A learned potential took the relaxation's first steps, and DFT finished it. No distortion of lower symmetry was looked for, except any that an order of spins or orbitals brings, so the crystal may be unstable against one.", "The values with spin–orbit coupling rest on a further run, with no atom moved and the spins started along c. All the others leave it out.", "The hull is built from a list of measured and predicted phases of these elements, in the same method. Most of those were relaxed by a learned potential and then loosely by DFT, which in a few left the potential's cell as it was.", "The energies of the metals with a U, and of O₂, F₂ and Cl₂, each have a shift that is fitted to measured formation enthalpies.", "A label such as F1 counts that element's sites, in the structure's order.", "The formation energy is relative to bcc Rb, hcp Tl, Cu's fitted energy and F₂'s fitted energy.", "Our list of phases has no other structure of this formula, so none was compared.", "In our tests on five chlorides and bromides, the gap in r²SCAN with a U was up to 1.5 eV too narrow. We have tested no fluoride, whose gap may be several eV too narrow.", "r²SCAN+U can choose the wrong magnetic order, or give one to a crystal that really has none.", "Where Cu is beyond divalent, the gap and the moments can be false: r²SCAN with a U gave both to LaCuO₃, whose films are paramagnetic metals (Wang et al., arXiv:2504.07369, 2025)."], "caution": "Some of these results are doubtful; see the notes after them.", "structure": {"cell": {"a": 8.452}, "sites": [["Rb", "8c", 0.25, 0.25, 0.25], ["Tl", "2a", 0, 0, 0], ["Cu", "6b", 0, 0.5, 0.5], ["F", "12d", 0.25, 0, 0.5], ["F", "12e", 0.2748, 0, 0]], "relaxed_in": "r²SCAN+U (U = 3 eV on Cu)", "before_relaxation": {"source": "a calculated one from the Alexandria database", "space_group": "Im-3m", "cell": {"a": 8.555}, "sites": [["Rb", "8c", 0.25, 0.25, 0.25], ["Tl", "2a", 0, 0, 0], ["Cu", "6b", 0, 0.5, 0.5], ["F", "12d", 0.25, 0, 0.5], ["F", "12e", 0.2649, 0, 0]]}}, "values": {"formation_energy_eV_per_atom": -2.352, "energy_above_hull_meV_per_atom": 64, "band_gap_eV": 0.19, "density_g_per_cm3": 5.31, "volume_Å3_per_atom": 15.09, "magnetic_order": "ferromagnetic", "kind_of_order_is_decided_in_this_method": true, "net_moment_μB_per_formula_unit": 2.0, "formation_energy_with_spin_orbit_eV_per_atom": -2.345, "band_gap_with_spin_orbit_eV": 0.2, "dimensions_of_bonding": 3, "is_polar": false, "nearest_neighbours_Å": {"Cu–F": 1.9, "Tl–F": 2.32, "Rb–F": 2.99}, "neighbours": {"Rb": "12 F (6 at 2.99 and 6 at 3.00 Å) [RbF₁₂ cuboctahedron]", "Tl": "6 F at 2.32 Å [TlF₆ octahedron]", "Cu": "6 F (2 at 1.90 and 4 at 2.11 Å) [CuF₆ octahedron, uneven bonds]", "F1": "2 Cu at 2.11 Å (180° apart) and 4 Rb at 2.99 Å", "F2": "1 Cu at 1.90 Å, 1 Tl at 2.32 Å (Cu–F–Tl 180°) and 4 Rb at 3.00 Å"}, "shortest_distances_of_other_pairs_Å": {"Rb–Tl": 3.66, "Rb–Cu": 3.66}, "lowest_mixture_of_other_formulas": [{"formula": "RbCuF3", "space_group": "I4/mcm", "share_of_atoms": 0.75, "formation_energy_eV_per_atom": -2.406, "structure_is_from": "the Materials Project"}, {"formula": "Rb2TlF5", "space_group": "Pnma", "share_of_atoms": 0.2, "formation_energy_eV_per_atom": -2.585, "structure_is_from": "Alexandria"}, {"formula": "TlF", "space_group": "Pbcm", "share_of_atoms": 0.05, "formation_energy_eV_per_atom": -1.893, "structure_is_from": "the Materials Project"}], "energy_above_that_mixture_meV_per_atom": 64}, "notes_on_the_results": {"notes": ["Through its 6 F, Tl shares corners with 6 Cu. Through its 6 F, Cu shares corners with 2 Tl and 4 Cu (Cu–F–Cu 180°). That count leaves out Rb.", "The gap depends on the magnetic order: on the k-points of the final runs in r²SCAN+U, an order with opposed spins at +1.4 meV per Cu has a gap about 0.5 eV wider than the given order's.", "Occupations of the d shells' natural orbitals, out of 1 for each spin, with U = 3 eV on Cu: Cu, majority 1.00 × 3, 0.99, 0.98 and minority 1.00 × 3, 0.99, 0.23.", "The electrons with a U may settle in several states, and this is the lowest that a search found in this cell.", "Whether the band gap is direct is left open, since the calculated cell is nearly 4 copies of a smaller one, whose bands it folds together.", "Spin–orbit coupling changes the gap by at most a third, and on average narrows the direct gaps by under a third of the least one, so the bands are taken not to be inverted by it."]}, "run_times": {"relaxation_and_ground_state": ["The learned potential PET-MAD, first guess at the structure, which DFT may not use (20 atoms): 11 s on 4 vCPUs (Intel Xeon).", "r²SCAN+U single point, 8 runs (20 atoms): from 6 s (4×4×4 k-mesh, light settings) to 28 s (5×5×5 k-mesh, spin-polarised) on 4 vCPUs, summing to 2.1 min.", "r²SCAN+U single point, 6 runs (spin-polarised): from 15 s to 38 s (both of those: 40 atoms, 32 k-points, light settings) on 16 vCPUs (Intel Xeon), summing to 2.5 min.", "r²SCAN+U search for the lowest filling of the orbitals, 2 runs (20 atoms, 2×2×2 k-mesh, spin-polarised, light settings): 16 s to 2.4 min each on 4 vCPUs (Intel Xeon).", "r²SCAN+U relaxation (20 atoms, 5×5×5 k-mesh, spin-polarised, 6 steps): 9 s on 16 vCPUs (AMD EPYC).", "r²SCAN+U single point with band energies, 2 runs (20 atoms, 6×6×6 k-mesh, spin-polarised): 13 s (bands at 2 k-points) and 19 s (bands at 29 k-points) on 16 vCPUs (Intel Xeon).", "r²SCAN+U single point with band energies (20 atoms, 4×4×4 k-mesh, bands at 10 k-points, spin-polarised): 15 s on 4 vCPUs (AMD EPYC).", "r²SCAN+U+SOC single point with band energies, 2 runs (20 atoms, 4×4×4 k-mesh): 34 s (bands at 10 k-points) and 59 s (with a search for the band edges over many further k-points) on 16 vCPUs (Intel Xeon).", "Together these used 96 vCPU-minutes."]}}